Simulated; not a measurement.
{"formula": "ZrRhZnAl", "space_group": "F-43m", "property": "Bader charges", "method": {"name": "r²SCAN, with Bader's analysis of the density", "program": "our DFT code", "known_error": "In our tests on over 100 crystals, our DFT code's and VASP's mean charges of an element differed by 0.01 e in the median, and by about 0.3 e at most, in perchlorates, where our DFT code's match a calculation with all the electrons."}, "notes": ["A Bader charge is not an oxidation state: in a salt it's usually smaller, and in an alloy it also counts how the atoms share the space.", "Our own script averages the atoms' charges, and gives any maximum of the density on a bond between two like atoms of a non-metal or metalloid to those atoms.", "Electrons between the atoms, as in an electride, count as an atom's unless the density has a maximum there."], "structure": {"cell": {"a": 6.328}, "sites": [["Zr", "4a", 0, 0, 0], ["Rh", "4c", 0.25, 0.25, 0.25], ["Zn", "4d", 0.75, 0.75, 0.75], ["Al", "4b", 0.5, 0.5, 0.5]], "relaxed_in": "r²SCAN", "starting_structure": "a calculated one from the Alexandria database"}, "values": {"mean_charges_e": {"Zr": 1.48, "Rh": -2.15, "Zn": -0.49, "Al": 1.16}, "mean_basin_volumes_Å3": {"Zr": 13.4, "Rh": 24.1, "Zn": 15.8, "Al": 10.1}}, "ground_state": {"method": "r²SCAN", "program": "our DFT code", "energy_above_hull_meV_per_atom": 81, "magnetic_order": "none"}, "run_times": {"this_property": ["Our DFT code, r²SCAN single point with Bader charges (4 atoms, 15×15×15 k-mesh): 21 s on 4 vCPUs (Intel Xeon)."]}}